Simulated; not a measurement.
{"formula": "Mg2Ag4Ga5", "space_group": "Immm", "property": "relaxed structure and formation energy", "method": {"name": "r²SCAN", "program": "dft", "known_error": "On alloys and other crystals with few anions or none in our tests, it missed measured formation enthalpies by 0.05 eV per atom and volumes by 1.5% on average. Its competing phases and elements may have used any of our builds. Put on one zero, their energies agreed within 0.13 meV per atom in nine of ten, but about one magnetic run in fifty ended in another state."}, "notes": ["A learned potential took the relaxation's first steps, and DFT finished it. No distortion of lower symmetry was looked for, except any that an order of spins or orbitals brings, so the crystal may be unstable against one.", "The hull is built from a list of measured and predicted phases of these elements, in the same method. Most of those were relaxed by a learned potential and then loosely by DFT, which in a few left the potential's cell as it was.", "In our tests the cohesive energies of 22 transition metals missed by 0.4 eV per atom on average, and a compound carries its elements' errors in proportion.", "The states at the Fermi level are averaged over about 0.1 eV.", "A label such as Ga1 counts that element's sites, in the structure's order.", "The formation energy is relative to hcp Mg, fcc Ag and α-Ga.", "Our list of phases has no other structure of this formula, so none was compared."], "values": {"formation_energy_eV_per_atom": -0.041, "energy_above_hull_meV_per_atom": 53, "cohesive_energy_eV_per_atom": 2.69, "band_gap_eV": 0.0, "states_at_fermi_level_per_eV_per_atom": 0.33, "unenhanced_sommerfeld_coefficient_mJ_per_K2_per_mol_of_atoms": 0.77, "density_g_per_cm3": 6.92, "volume_Å3_per_atom": 18.07, "magnetic_order": "none", "dimensions_of_bonding": 3, "is_polar": false, "nearest_neighbours_Å": {"Ga–Ga": 2.56, "Ag–Ga": 2.6, "Mg–Ag": 2.85}, "neighbours": {"Mg": "6 Ag (2 at 2.85 and 4 at 3.02 Å), 6 Ga (2 at 3.13 and 4 at 3.31 Å) and 1 Mg at 3.50 Å", "Ag": "5 Ga (1 at 2.60, 2 at 2.71 and 2 at 2.85 Å), 3 Mg (1 at 2.85 and 2 at 3.02 Å) and 3 Ag (2 at 2.90 and 1 at 3.00 Å)", "Ga1": "4 Ag at 2.60 Å, 4 Mg at 3.13 Å and 4 Ga at 3.18 Å [distorted icosahedron]", "Ga2": "4 Ga (3 at 2.56 to 2.73 and 1 at 3.18 Å), 4 Ag (2 at 2.71 and 2 at 2.85 Å) and 2 Mg at 3.31 Å"}, "lowest_mixture_of_other_formulas": [{"formula": "Mg2Ga5", "space_group": "I4/mmm", "share_of_atoms": 0.509, "formation_energy_eV_per_atom": -0.137, "structure_is_from": "the Materials Project"}, {"formula": "Ag7Ga2", "space_group": "P-62m", "share_of_atoms": 0.327, "formation_energy_eV_per_atom": -0.014, "structure_is_by_analogy": true}, {"formula": "Mg2Ag6Ga", "space_group": "P4_2/mnm", "share_of_atoms": 0.164, "formation_energy_eV_per_atom": -0.114, "structure_is_from": "Alexandria"}], "energy_above_that_mixture_meV_per_atom": 53}, "structure": {"cell": {"a": 5.181, "b": 8.553, "c": 8.969}, "sites": [["Mg", "4i", 0, 0, 0.195], ["Ag", "8l", 0, 0.3248, 0.2635], ["Ga", "2b", 0, 0.5, 0.5], ["Ga", "8n", 0.2532, 0.3403, 0]], "relaxed_in": "r²SCAN", "before_relaxation": {"source": "a calculated one from the Alexandria database", "space_group": "Immm", "cell": {"a": 5.224, "b": 8.554, "c": 9.201}, "sites": [["Mg", "4i", 0, 0, 0.1886], ["Ag", "8l", 0, 0.3253, 0.2633], ["Ga", "2b", 0, 0.5, 0.5], ["Ga", "8n", 0.2522, 0.3413, 0]]}}, "notes_on_the_results": {"notes": ["No lower state came from starting with parallel spins."]}, "run_times": {"relaxation_and_ground_state": ["The learned potential PET-MAD, first guess at the structure, which DFT may not use (11 atoms): 12 s on 4 vCPUs (AMD EPYC).", "r²SCAN single point, 4 runs (11 atoms): from 12 s (45 k-points, spin-polarised) to 28 s (160 k-points, spin-polarised, light settings) on 4 vCPUs (AMD EPYC), summing to 66 s.", "r²SCAN single point (11 atoms, 500 k-points): 11 s on 16 vCPUs (AMD EPYC).", "r²SCAN relaxation, 2 runs (11 atoms, 6 steps): 14 s (256 k-points) and 15 s (500 k-points) on 16 vCPUs (AMD EPYC).", "r²SCAN single point with band energies (11 atoms, 256 k-points, bands at 228 k-points): 15 s on 16 vCPUs (AMD EPYC).", "Together these used 20 vCPU-minutes."]}}